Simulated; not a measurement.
{"formula": "C2H18CdN2O12S2", "space_group": "P-1", "property": "electric field gradients and quadrupole couplings", "method": {"name": "r²SCAN+rVV10", "program": "dft", "known_error": "In our tests on 74 crystals, 83 quadrupole couplings of various elements lay typically 10% from the measured ones, and within 25% four times in five, though small ones can be far off."}, "notes": ["The gradients are for atoms at rest. Vzz is the tensor's principal value of largest size. A coupling is the size of eQVzz/h, for the isotope's tabulated quadrupole moment Q (Stone, IAEA, INDC(NDS)-0833, 2021). A site's number counts its element's sites in the structure's order.", "Our tests had no ²H, and no ¹⁴N in a molecule. Where water or a CH₃, NH₃ or NH₄ group turns, a measured coupling is an average, and can be far smaller.", "The remaining notes are on the crystal's structure and ground state.", "In a crystal of molecules, the gap in r²SCAN+rVV10 was typically 35 to 45% narrower than by G₀W₀ in our tests."], "caution": "Some of these results are doubtful; see the notes after them.", "structure": {"cell": {"a": 6.873, "b": 7.154, "c": 7.33, "alpha": 74.32, "beta": 70.49, "gamma": 78.03}, "sites": [["N", "2i", 0.324, 0.4969, 0.7583], ["H", "2i", 0.0368, 0.7385, 0.3682], ["H", "2i", 0.1558, 0.6089, 0.2122], ["H", "2i", 0.2018, 0.595, 0.7219], ["H", "2i", 0.2593, 0.9582, 0.6116], ["H", "2i", 0.2649, 0.3835, 0.8746], ["H", "2i", 0.3636, 0.339, 0.5438], ["H", "2i", 0.4172, 0.941, 0.7275], ["H", "2i", 0.4101, 0.5675, 0.8033], ["H", "2i", 0.4169, 0.6878, 0.3715], ["Cd", "1a", 0, 0, 0], ["C", "2i", 0.458, 0.4169, 0.5847], ["S", "2i", 0.2069, 0.2203, 0.2513], ["O", "2i", 0.0035, 0.7418, 0.6119], ["O", "2i", 0.0543, 0.7258, 0.2332], ["O", "2i", 0.1871, 0.189, 0.0649], ["O", "2i", 0.2752, 0.9169, 0.7452], ["O", "2i", 0.3204, 0.3923, 0.1949], ["O", "2i", 0.3241, 0.0449, 0.3449]], "relaxed_in": "r²SCAN+rVV10", "starting_structure": "a measured one from the Crystallography Open Database"}, "values": {"sites": {"N": {"Vzz_1e21_V_per_m2": 2.7, "asymmetry": 0.34, "Vzz_axis": "towards a neighbouring C", "isotope": "14N", "quadrupole_coupling_size_MHz": 1.33, "highest_NQR_line_MHz": 1.11}, "H1": {"Vzz_1e21_V_per_m2": 3.3, "asymmetry": 0.15, "isotope": "2H", "quadrupole_coupling_size_MHz": 0.228, "highest_NQR_line_MHz": 0.179}, "H2": {"Vzz_1e21_V_per_m2": 3.3, "asymmetry": 0.13, "isotope": "2H", "quadrupole_coupling_size_MHz": 0.228, "highest_NQR_line_MHz": 0.178}, "H3": {"Vzz_1e21_V_per_m2": 2.57, "asymmetry": 0.06, "isotope": "2H", "quadrupole_coupling_size_MHz": 0.178, "highest_NQR_line_MHz": 0.136}, "H4": {"Vzz_1e21_V_per_m2": 3.48, "asymmetry": 0.11, "isotope": "2H", "quadrupole_coupling_size_MHz": 0.241, "highest_NQR_line_MHz": 0.187}, "H5": {"Vzz_1e21_V_per_m2": 2.41, "asymmetry": 0.05, "isotope": "2H", "quadrupole_coupling_size_MHz": 0.166, "highest_NQR_line_MHz": 0.127}, "H6": {"Vzz_1e21_V_per_m2": 2.67, "asymmetry": 0.06, "isotope": "2H", "quadrupole_coupling_size_MHz": 0.184, "highest_NQR_line_MHz": 0.141}, "H7": {"Vzz_1e21_V_per_m2": 3.19, "asymmetry": 0.13, "isotope": "2H", "quadrupole_coupling_size_MHz": 0.22, "highest_NQR_line_MHz": 0.173}, "H8": {"Vzz_1e21_V_per_m2": 2.87, "asymmetry": 0.04, "isotope": "2H", "quadrupole_coupling_size_MHz": 0.198, "highest_NQR_line_MHz": 0.151}, "H9": {"Vzz_1e21_V_per_m2": 2.62, "asymmetry": 0.08, "isotope": "2H", "quadrupole_coupling_size_MHz": 0.181, "highest_NQR_line_MHz": 0.139}, "Cd": {"Vzz_1e21_V_per_m2": 3.35, "asymmetry": 0.95}, "C": {"Vzz_1e21_V_per_m2": 3.46, "asymmetry": 0.37}, "S": {"Vzz_1e21_V_per_m2": 1.0, "asymmetry": 0.46, "isotope": "33S", "quadrupole_coupling_size_MHz": 1.67, "highest_NQR_line_MHz": 0.864}, "O1": {"Vzz_1e21_V_per_m2": 13.3, "asymmetry": 0.16, "isotope": "17O", "quadrupole_coupling_size_MHz": 8.26, "highest_NQR_line_MHz": 2.46}, "O2": {"Vzz_1e21_V_per_m2": -13.5, "asymmetry": 0.67, "isotope": "17O", "quadrupole_coupling_size_MHz": 8.35, "highest_NQR_line_MHz": 2.33}, "O3": {"Vzz_1e21_V_per_m2": 13.8, "asymmetry": 0.21, "isotope": "17O", "quadrupole_coupling_size_MHz": 8.52, "highest_NQR_line_MHz": 2.53}, "O4": {"Vzz_1e21_V_per_m2": -13.2, "asymmetry": 0.69, "isotope": "17O", "quadrupole_coupling_size_MHz": 8.2, "highest_NQR_line_MHz": 2.28}, "O5": {"Vzz_1e21_V_per_m2": 13.4, "asymmetry": 0.11, "isotope": "17O", "quadrupole_coupling_size_MHz": 8.3, "highest_NQR_line_MHz": 2.48}, "O6": {"Vzz_1e21_V_per_m2": 13.2, "asymmetry": 0.1, "isotope": "17O", "quadrupole_coupling_size_MHz": 8.19, "highest_NQR_line_MHz": 2.45}}}, "ground_state": {"method": "r²SCAN+rVV10", "program": "dft", "energy_above_hull_meV_per_atom": 53, "magnetic_order": "none"}, "notes_on_the_results": {"notes": ["By Löwdin's projections, N's p orbital along the axis of Vzz holds 1.26 electrons, and the two across it 1.42 each on average. These counts move charge from anions to cations, so they compare only between sites with like neighbours, and to about 0.03 electron. In our tests an imbalance of under 0.2 electron followed the gradient poorly.", "Where the asymmetry is near 1, Vzz's sign and axis say little."]}, "run_times": {"this_property": ["r²SCAN+rVV10 single point with electric field gradients (37 atoms, 144 k-points): 17 s on 16 vCPUs (AMD EPYC).", "r²SCAN+rVV10 single point (37 atoms, 144 k-points): 29 s on 16 vCPUs (AMD EPYC).", "Together these used 12 vCPU-minutes."]}}